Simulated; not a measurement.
{"formula": "VW2Mo2", "space_group": "C2/m", "property": "optical response and colour of a metal", "method": {"name": "r²SCAN", "program": "dft", "known_error": "In our tests on 21 metals, its reflectance near 633 nm missed the measured one by 4 percentage points in the median, but by 19 to 28 in copper, TiN and AuAl₂, and in an earlier test by 38 in VN."}, "notes": ["The spectrum is that of independent particles, without local fields or spin–orbit coupling. The free electrons' damping isn't calculated, but taken as 0.1 eV. The transitions between bands are smeared by 0.1 eV, and their lifetimes, which would smooth peaks and dips, are left out.", "A reflectance is a flat surface's at normal incidence, and the colour is that of its mirror reflection in daylight. They and ε are means over polarisations. The film is free-standing and has that mean ε, and the sunlight is AM1.5G. The sphere is far smaller than the wavelength, and a value for a range is a mean over photon energy.", "The lowest plasmon is taken as the first energy at which ε₁ rises through zero with an ε₂ under 2, or under 5 if that zero is sharp. The strongest peak of energy loss can lie far higher. Over 8 eV ε₁ often grazes zero, so the plasmon can be many eV wide, and another zero could have counted. Its energy hasn't been tested against measurement."], "values": {"unscreened_plasma_energy_of_free_electrons_eV": 6.92, "least_unscreened_plasma_energy_over_polarisations_eV": 6.53, "polarisation_of_plasmon_and_onset": "in the direction in which the crystal conducts best", "lowest_plasmon_eV": 10.88, "interband_onset_eV": null, "reflectance_percent": {"450 nm": 56, "550 nm": 56, "633 nm": 58, "650 nm": 59}, "permittivity_at_633_nm": {"ε1": -0.28, "ε2": 26}, "interband_ε2": {"0.5 eV": 42, "0.75 eV": 35, "1 eV": 41, "1.25 eV": 36, "1.5 eV": 33, "2 eV": 25, "3 eV": 22, "5 eV": 21}, "plasmonic_quality_−ε1/ε2_at_633_nm": 0.01, "colour_CIELAB": {"L*": 80, "a*": 1, "b*": 0, "C*": 1}, "sunlight_absorbed_by_an_opaque_piece_percent": 36, "daylight_through_a_10_nm_film_percent": 17, "width_of_hyperbolic_range_eV": 0.0, "absorption_of_a_small_sphere_in_water_um2_per_um3": {"400 to 700 nm": 10, "700 to 1350 nm": 4.0}, "mean_interband_ε2_from_800_to_2500_nm": 37}, "structure": {"cell": {"a": 12.871, "b": 4.41, "c": 2.718, "beta": 98.17}, "sites": [["V", "2a", 0, 0, 0], ["W", "4i", 0.1981, 0, 0.7943], ["Mo", "4i", 0.4016, 0, 0.6021]], "relaxed_in": "r²SCAN", "starting_structure": "a calculated one from the Alexandria database"}, "ground_state": {"method": "r²SCAN", "program": "dft", "energy_above_hull_meV_per_atom": 19, "magnetic_order": "none"}, "notes_on_the_results": {"notes": ["The free electrons' plasma energy is 6.92 eV (7.4 at 10° from c, 6.8 along b and 6.5 at 18° from a). The plasmon is given for light polarised in the direction in which the crystal conducts best. That polarisation's ε₁ first rises through zero at 1.96 eV, but with an ε₂ of 26 that is too damped to count as a plasmon. The lowest zero that is sharp, or has little loss, is the plasmon at 10.88 eV.", "For light polarised in the direction in which the crystal conducts best, the ε₂ of the transitions between bands is already over 1 at 0.3 eV, the lowest energy that is looked at, so no onset is given. A clear window, in which it stays under 1 just above the plasmon, is looked for only where the plasmon lies under 5 eV.", "The absorption of a small sphere of it in water has no strong, clear peak between 0.5 and 5 eV, but rises to 24 μm² per μm³ by 5 eV. The sphere's plasmon needs ε₁ near −3.5 and a small ε₂.", "From 3.88 eV to 4.27 eV, ε₁ is negative for one polarisation and positive for another, and that is the widest of several such stretches. But to count as hyperbolic it has to be larger in size than ε₂ in both, and no such range is 0.05 eV wide. Within that stretch it comes nearest at 4.16 eV, where ε is −0.55 + 22i at 13° from c and 0.79 + 24i at 21° from a.", "The remaining notes are on the crystal's structure and ground state.", "Another structure of this formula, one built by analogy with a form of TiW₂Mo₂, in space group R-3m, lies 18 meV per atom below the crystal."]}, "run_times": {"this_property": ["r²SCAN single point with independent-particle optics (5 atoms, 800 k-points, 400-point k-mesh for the optics, 85 bands, k·p interpolation between the k-points): 88 s on 4 vCPUs (AMD EPYC)."]}}